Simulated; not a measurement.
{"series": "Added F atoms in amorphous In–Ga–Zn oxide (In:Ga:Zn = 1:1:4)", "what_changes": "the site", "about": "These values are gathered from the members' own records, and the series may have further members that aren't given here. A pair of members is compared in the methods that have both. The methods disagree on it if two put it in opposite orders, each by more than any stated margin, and it's otherwise too close to tell if one is within that margin. Signs are counted likewise. A percentage is null where the mean size is within the margin. Agreement between methods doesn't show that they're right.", "quantities": [{"quantity": "the formation energy at charge −1, in eV", "methods_and_checks": ["Plane-wave PAW DFT in our DFT code, in periodic amorphous cells of about 72 metal atoms that a learned potential quenched and r²SCAN relaxed. r²SCAN found the structures, and the hybrids are single points there. DD-PBE0 has 1/ε∞ of exact exchange, and HISS is a double range-separated hybrid. Each site is an O that was chosen at random, apart from its cell's others. \"HSE06, relaxed\" is no single point, but has each structure converged again in HSE06. At each charge DFT relaxed starting structures about the site. Where a first round of those gave a form of the wanted sort, with an even number of electrons, a learned potential proposed more. The lowest form of that sort was taken, which needn't be the lowest in the cell. Where hops were searched, it then settled, step by step, into any lower minimum that it reaches with its charge kept, either over less than 0.2 eV or, if that minimum is no hop away, by a way no higher than its lowest hop. The film wasn't annealed about it. Only the ion F⁻ was searched, between the film's atoms or in the place of an O that it pushes out. The first starts lay within about 3.5 Å of the chosen O, and were followed wherever they relaxed to. A formation energy has the Fermi level at the same method's conduction edge, counts F from ½F₂ at rest, and has Kumagai and Oba's correction for a charge's images. A site that has no such form, as one that traps nothing, has no value. At 30 sites of ten such defects in three compositions, r²SCAN's search was repeated with up to twice the starts and other random shakes. Of their 55 forms, 51 kept their energy within 0.05 eV. The other four differed by 0.3 to 0.5 eV (20 to 35% of r²SCAN's mean gap), two each way, so a search can miss a lower form. In cells four times as large, relaxed again in r²SCAN at the lower cutoff and with no new search, 55 formation energies moved by 0.13 eV, and 39 levels by 0.12 (root mean squares; both about 9% of that gap). Those of charged added O, of two holes and of two trapped electrons moved by up to 0.5. At the same structures, 16 r²SCAN levels differed in VASP by 0.04 eV, and 47 formation energies by 0.08 (root mean squares; 3 and 6% of that gap). No energy or level of this defect in an amorphous film was compared with a measurement, so those and their trends with composition are unchecked. In crystals, the enthalpies of making ZnF₂ and GaF₃ from their metals' oxides and F₂, with O₂ given off, were compared with measured ones, at 298 K and with r²SCAN's harmonic modes. HSE06's were 2.5% off (0.05 eV for each F; a root mean square), within our bar of 0.2 eV, r²SCAN's and DD-PBE0's 3%, and HISS's 6%. HSE06's gap of amorphous InGaZnO₄ is 21% under measured ones, and DD-PBE0's and HISS's are 8 to 9% over."], "members": [{"member": "cell 1, site 103", "note": "Its own metals are Zn2.", "r²SCAN": -3.07, "HSE06": -3.11, "DD-PBE0": -3.53, "HISS": -3.69, "HSE06, relaxed": -3.14}, {"member": "cell 1, site 83", "note": "Its own metals are Zn2.", "r²SCAN": -3.09, "HSE06": -3.06, "DD-PBE0": -3.49, "HISS": -3.66, "HSE06, relaxed": -3.09}, {"member": "cell 2, site 110", "note": "Its own metals are InZn2. Its defect led to a lower form of the cell.", "r²SCAN": -3.26, "HSE06": -3.16, "DD-PBE0": -3.58, "HISS": -3.68, "HSE06, relaxed": -3.18}, {"member": "cell 2, site 146", "note": "Its own metals are In2Zn. A form of it settled lower while its hops were searched.", "r²SCAN": -3.42, "HSE06": -3.53, "DD-PBE0": -4.0, "HISS": -4.43, "HSE06, relaxed": -3.55}, {"member": "cell 3, site 128", "note": "Its own metals are GaZn2.", "r²SCAN": -3.05, "HSE06": -3.09, "DD-PBE0": -3.51, "HISS": -3.74, "HSE06, relaxed": -3.11}, {"member": "cell 3, site 145", "note": "Its own metals are In2Zn2.", "r²SCAN": -2.74, "HSE06": -2.7, "DD-PBE0": -3.13, "HISS": -3.36, "HSE06, relaxed": -2.73}, {"member": "cell 4, site 118", "note": "Its own metals are InZn3. Its defect led to a lower form of the cell.", "r²SCAN": -3.5, "HSE06": -3.46, "DD-PBE0": -3.88, "HISS": -4.04, "HSE06, relaxed": -3.47}, {"member": "cell 4, site 130", "note": "Its own metals are InZn3.", "r²SCAN": -3.36, "HSE06": -3.32, "DD-PBE0": -3.74, "HISS": -3.89, "HSE06, relaxed": -3.34}, {"member": "cell 5, site 107", "note": "Its own metals are InZn2.", "r²SCAN": -3.38, "HSE06": -3.41, "DD-PBE0": -3.84, "HISS": -4.03, "HSE06, relaxed": -3.43}, {"member": "cell 5, site 98", "note": "Its own metals are InZn2.", "r²SCAN": -3.38, "HSE06": -3.41, "DD-PBE0": -3.84, "HISS": -4.03, "HSE06, relaxed": -3.43}, {"member": "cell 6, site 118", "note": "Its own metals are InGa.", "r²SCAN": -3.13, "HSE06": -3.17, "DD-PBE0": -3.61, "HISS": -3.89, "HSE06, relaxed": -3.2}, {"member": "cell 6, site 94", "note": "Its own metals are InZn2.", "r²SCAN": -3.25, "HSE06": -3.15, "DD-PBE0": -3.58, "HISS": -3.73, "HSE06, relaxed": -3.18}], "agreement": {"margin": 0.05, "all methods": {"on_each_member's_sign": {"agree": 12, "disagree": 0}, "on_each_pair's_order": {"agree": 45, "disagree": 4, "too_close_to_tell": 17}}, "HSE06 against r²SCAN": {"on_each_member's_sign": {"agree": 12, "disagree": 0}, "on_each_pair's_order": {"agree": 49, "disagree": 1, "too_close_to_tell": 16}, "mean_difference": 0.005, "mean_absolute_difference_as_percent_of_the_mean_size": 1.7, "mean_absolute_difference_in_changes_between_members_as_percent_of_their_mean_size": 30.0}, "DD-PBE0 against r²SCAN": {"on_each_member's_sign": {"agree": 12, "disagree": 0}, "on_each_pair's_order": {"agree": 49, "disagree": 1, "too_close_to_tell": 16}, "mean_difference": -0.425, "mean_absolute_difference_as_percent_of_the_mean_size": 13.2, "mean_absolute_difference_in_changes_between_members_as_percent_of_their_mean_size": 34.0}, "HISS against r²SCAN": {"on_each_member's_sign": {"agree": 12, "disagree": 0}, "on_each_pair's_order": {"agree": 45, "disagree": 4, "too_close_to_tell": 17}, "mean_difference": -0.628, "mean_absolute_difference_as_percent_of_the_mean_size": 19.5, "mean_absolute_difference_in_changes_between_members_as_percent_of_their_mean_size": 68.2}, "HSE06, relaxed against r²SCAN": {"on_each_member's_sign": {"agree": 12, "disagree": 0}, "on_each_pair's_order": {"agree": 49, "disagree": 1, "too_close_to_tell": 16}, "mean_difference": -0.0183, "mean_absolute_difference_as_percent_of_the_mean_size": 1.7, "mean_absolute_difference_in_changes_between_members_as_percent_of_their_mean_size": 30.6}}}, {"quantity": "the barrier of the lowest hop found at charge −1 (F moves to another place), in eV"}]}